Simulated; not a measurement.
{"formula": "SrMg2CoGa", "space_group": "P4/mmm", "property": "Bader charges", "method": {"name": "r²SCAN, with Bader's analysis of the density", "program": "our DFT code", "known_error": "In our tests on over 100 crystals, our DFT code's and VASP's mean charges of an element differed by 0.01 e in the median, and by about 0.3 e at most, in perchlorates, where our DFT code's match a calculation with all the electrons."}, "notes": ["A Bader charge is not an oxidation state: in a salt it's usually smaller, and in an alloy it also counts how the atoms share the space.", "Our own script averages the atoms' charges, and gives any maximum of the density on a bond between two like atoms of a non-metal or metalloid to those atoms.", "Electrons between the atoms, as in an electride, count as an atom's unless the density has a maximum there.", "The remaining notes are on the crystal's structure and ground state.", "r²SCAN puts the magnetic metals Cr, Fe and Co too low in energy beside many of their compounds, so one that has been made can seem unstable, most of all where that element is among its competing phases.", "r²SCAN can give a metal moments that are too large, or that the real one lacks, and can choose the wrong order."], "values": {"mean_charges_e": {"Sr": 1.24, "Mg": 1.2, "Co": -2.92, "Ga": -0.72}, "mean_basin_volumes_Å3": {"Sr": 21.9, "Mg": 10.8, "Co": 39.9, "Ga": 29.1}}, "structure": {"cell": {"a": 4.906, "c": 4.673}, "sites": [["Sr", "1a", 0, 0, 0], ["Mg", "2e", 0, 0.5, 0.5], ["Co", "1d", 0.5, 0.5, 0.5], ["Ga", "1c", 0.5, 0.5, 0]], "relaxed_in": "r²SCAN", "starting_structure": "a calculated one from the Alexandria database"}, "ground_state": {"method": "r²SCAN", "program": "our DFT code", "energy_above_hull_meV_per_atom": 147, "magnetic_order": "antiferromagnetic"}, "run_times": {"this_property": ["Our DFT code, r²SCAN single point with Bader charges (10 atoms, 384 k-points, spin-polarised): 25 s on 16 vCPUs (AMD EPYC)."]}}